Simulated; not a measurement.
{"series": "Si in place of Al at the grain boundaries of RuAl (CsCl type)", "what_changes": "the boundary", "about": "These values are gathered from the members' own records, and the series may have further members that aren't given here. A pair of members is compared in the methods that have both. The methods disagree on it if two put it in opposite orders, each by more than any stated margin, and it's otherwise too close to tell if one is within that margin. Signs are counted likewise. A percentage is null where the mean size is within the margin. Agreement between methods doesn't show that they're right.", "quantities": [{"quantity": "segregation energy, in eV: the guest's lowest form at the boundary less its lowest in the bulk, so negative where it's bound", "methods_and_checks": ["r²SCAN relaxations, from a learned potential's search, with the other methods as single points on those structures, scaled to their own lattices. They're at 0 K, with one guest in a small periodic cell. A guest is kept to its named sort of site, in the bulk too, though it may prefer another. In our tests on 6 cases in conducting compounds, twice the area moved the lowest segregation energy by 0.03 eV on average (3% of the mean size, and at most 0.05 eV), and the change in the work of separation by 0.02 eV on average (2% of the mean size, and at most 0.03 eV). Harder searches on other potentials found a form over 0.05 eV lower, in the bulk or at the boundary, in 1 of 20 random cases, and on the faces in 1 of 20. The wider cells were of NiAl, RuAl and TiN, the searches were in those, ZrN and TaN, and neither had a silicide or an antisite. Too few measurements could be compared to pass or fail our segregation energies in conducting compounds. Against the only one, a loosely measured free energy in NiAl, r²SCAN bound the guest too strongly, by 438% of the measured size."], "members": [{"member": "Σ3 (112)[1-10] symmetric tilt boundary", "note": "In r²SCAN, at the boundary, the cell without the guest is magnetic, which may be an artefact.", "r²SCAN": 0.09, "PBEsol": 0.07, "RPBE": 0.07}, {"member": "Σ5 (210)[001] symmetric tilt boundary", "r²SCAN": -0.39, "PBEsol": -0.33, "RPBE": -0.37}, {"member": "Σ5 (310)[001] symmetric tilt boundary", "r²SCAN": -0.28, "PBEsol": -0.27, "RPBE": -0.28}, {"member": "Σ7 (321)[-111] symmetric tilt boundary", "r²SCAN": -0.24, "PBEsol": -0.23, "RPBE": -0.25}, {"member": "Σ3 (111)[1-10] symmetric tilt boundary", "r²SCAN": 0.06, "PBEsol": 0.09, "RPBE": 0.05}, {"member": "Σ9 (221)[1-10] symmetric tilt boundary", "r²SCAN": -0.32, "PBEsol": -0.3, "RPBE": -0.32}], "agreement": {"margin": 0.05, "all methods": {"on_each_member's_sign": {"agree": 5, "disagree": 0, "too_close_to_tell": 1}, "on_each_pair's_order": {"agree": 11, "disagree": 0, "too_close_to_tell": 4}}, "PBEsol against r²SCAN": {"on_each_member's_sign": {"agree": 6, "disagree": 0}, "on_each_pair's_order": {"agree": 11, "disagree": 0, "too_close_to_tell": 4}, "mean_difference": 0.0183, "mean_absolute_difference_as_percent_of_the_mean_size": 10.9, "mean_absolute_difference_in_changes_between_members_as_percent_of_their_mean_size": 13.1}, "RPBE against r²SCAN": {"on_each_member's_sign": {"agree": 5, "disagree": 0, "too_close_to_tell": 1}, "on_each_pair's_order": {"agree": 11, "disagree": 0, "too_close_to_tell": 4}, "mean_difference": -0.00333, "mean_absolute_difference_as_percent_of_the_mean_size": 4.3, "mean_absolute_difference_in_changes_between_members_as_percent_of_their_mean_size": 6.7}}}, {"quantity": "change in the ideal work of separation, in eV for each guest, when the boundary is parted into two free faces, with the guest in its lowest form on or just under either face", "methods_and_checks": ["r²SCAN relaxations, from a learned potential's search, with the other methods as single points on those structures, scaled to their own lattices. They're at 0 K, with one guest in a small periodic cell. A guest is kept to its named sort of site, in the bulk too, though it may prefer another. In our tests on 6 cases in conducting compounds, twice the area moved the lowest segregation energy by 0.03 eV on average (3% of the mean size, and at most 0.05 eV), and the change in the work of separation by 0.02 eV on average (2% of the mean size, and at most 0.03 eV). Harder searches on other potentials found a form over 0.05 eV lower, in the bulk or at the boundary, in 1 of 20 random cases, and on the faces in 1 of 20. The wider cells were of NiAl, RuAl and TiN, the searches were in those, ZrN and TaN, and neither had a silicide or an antisite. Too few measurements could be compared to pass or fail our changes to cohesion in conducting compounds. r²SCAN had the right sign for 0 of 2 guests that mechanical tests find to strengthen NiAl's boundaries, or for 2 of 2 with the guest left where the cut finds it. No other compound was checked."], "members": [{"member": "Σ3 (112)[1-10] symmetric tilt boundary", "note": "In r²SCAN, at the boundary, the cell without the guest is magnetic, which may be an artefact. In r²SCAN, on the faces, the cell without the guest is magnetic, which may be an artefact.", "r²SCAN": -0.19, "PBEsol": -0.09, "RPBE": -0.23}, {"member": "Σ5 (210)[001] symmetric tilt boundary", "note": "In r²SCAN, on the faces, the cell without the guest is magnetic, which may be an artefact.", "r²SCAN": 0.27, "PBEsol": 0.27, "RPBE": 0.26}, {"member": "Σ5 (310)[001] symmetric tilt boundary", "note": "In r²SCAN, PBEsol and RPBE, on the faces, the cell without the guest is magnetic, and the guest can change its moments.", "r²SCAN": 0.12, "PBEsol": 0.19, "RPBE": 0.13}, {"member": "Σ7 (321)[-111] symmetric tilt boundary", "note": "In r²SCAN, on the faces, the cell without the guest is magnetic, which may be an artefact.", "r²SCAN": 0.17, "PBEsol": 0.25, "RPBE": 0.12}, {"member": "Σ3 (111)[1-10] symmetric tilt boundary", "note": "In r²SCAN, PBEsol and RPBE, on the faces, the cell without the guest is magnetic, and the guest can change its moments. So its faces are metastable, and the value of a guest that disturbs them is unsure by up to about 0.8 eV. ", "r²SCAN": -0.42, "PBEsol": -0.52, "RPBE": -0.48}, {"member": "Σ9 (221)[1-10] symmetric tilt boundary", "note": "In r²SCAN, PBEsol and RPBE, on the faces, the cell without the guest is magnetic, and the guest can change its moments. So its faces are metastable, and the value of a guest that disturbs them is unsure by up to about 0.4 eV.", "r²SCAN": 0.17, "PBEsol": 0.06, "RPBE": 0.05}], "agreement": {"margin": 0.05, "all methods": {"on_each_member's_sign": {"agree": 5, "disagree": 0, "too_close_to_tell": 1}, "on_each_pair's_order": {"agree": 11, "disagree": 0, "too_close_to_tell": 4}}, "PBEsol against r²SCAN": {"on_each_member's_sign": {"agree": 6, "disagree": 0}, "on_each_pair's_order": {"agree": 11, "disagree": 0, "too_close_to_tell": 4}, "mean_difference": 0.00667, "mean_absolute_difference_as_percent_of_the_mean_size": 34.3, "mean_absolute_difference_in_changes_between_members_as_percent_of_their_mean_size": 36.2}, "RPBE against r²SCAN": {"on_each_member's_sign": {"agree": 5, "disagree": 0, "too_close_to_tell": 1}, "on_each_pair's_order": {"agree": 12, "disagree": 0, "too_close_to_tell": 3}, "mean_difference": -0.045, "mean_absolute_difference_as_percent_of_the_mean_size": 21.6, "mean_absolute_difference_in_changes_between_members_as_percent_of_their_mean_size": 17.7}}}]}